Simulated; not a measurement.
{"formula": "Sr2Rh4IrSb3", "space_group": "P-4m2", "property": "Bader charges", "method": {"name": "r²SCAN, with Bader's analysis of the density", "program": "our DFT code", "known_error": "In our tests on over 100 crystals, our DFT code's and VASP's mean charges of an element differed by 0.01 e in the median, and by about 0.3 e at most, in perchlorates, where our DFT code's match a calculation with all the electrons."}, "notes": ["Sites are numbered by element in the order of the structure's list, and are given only where an element's atoms differ by 0.05 e or more.", "A Bader charge is not an oxidation state: in a salt it's usually smaller, and in an alloy it also counts how the atoms share the space.", "Our own script averages the atoms' charges, and gives any maximum of the density on a bond between two like atoms of a non-metal or metalloid to those atoms.", "Electrons between the atoms, as in an electride, count as an atom's unless the density has a maximum there.", "The values leave out spin–orbit coupling."], "caution": "The crystal's structure or ground state is in some doubt; see the notes after the results.", "values": {"mean_charges_e": {"Sr": 1.42, "Rh": -0.64, "Ir": -0.56, "Sb": 0.1}, "charges_of_unlike_sites_e": {"Rh1": -0.61, "Rh2": -0.59, "Rh3": -0.68, "Sb1": 0.27, "Sb2": 0.01}, "mean_basin_volumes_Å3": {"Sr": 18.0, "Rh": 21.0, "Ir": 22.4, "Sb": 23.0}}, "structure": {"cell": {"a": 4.458, "c": 10.637}, "sites": [["Sr", "2g", 0, 0.5, 0.2544], ["Rh", "1a", 0, 0, 0], ["Rh", "1b", 0.5, 0.5, 0], ["Rh", "2g", 0, 0.5, 0.6209], ["Ir", "1c", 0.5, 0.5, 0.5], ["Sb", "1d", 0, 0, 0.5], ["Sb", "2g", 0, 0.5, 0.8667]], "relaxed_in": "r²SCAN", "starting_structure": "a calculated one from the Alexandria database"}, "ground_state": {"method": "r²SCAN", "program": "our DFT code", "energy_above_hull_meV_per_atom": 36, "magnetic_order": "antiferromagnetic", "kind_of_order_is_decided_in_this_method": false}, "notes_on_the_results": {"notes": ["The remaining notes are on the crystal's structure and ground state.", "The magnetic order is undecided, since the lowest states are too close to rank with confidence. Only some starts reach its moments, and DFT often gives such a metal moments that the real one lacks, so this one's may not be real."]}, "run_times": {"this_property": ["Our DFT code, r²SCAN single point with Bader charges (20 atoms, 256 k-points, spin-polarised): 92 s on 16 vCPUs (AMD EPYC)."]}}